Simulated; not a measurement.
{"formula": "BaSi4O9", "space_group": "P321", "property": "point defect", "of": {"defect": "Tb on Ba's site"}, "method": {"name": "HSE06 supercell at one k-point, with the atoms held where r²SCAN left them after a search in PBEsol, and corrected for its size, with the 4f electrons of Tb held in the core, as many as Tb³⁺ has", "program": "VASP 6.6.1, with our DFT code for the band gap and the permittivities, and pydefect 0.10.1 for the correction", "known_error": "This sort of defect wasn't checked systematically, but donors' levels deeper than 0.1 eV were 0.3 eV from measured ones on average, and anion vacancies' 0.5 eV; any level at which the 4f shell of Tb gains or loses an electron is missing, and so is any charge that needs one."}, "notes": ["Charges from +1 to −1 were calculated, in a supercell of 126 atoms whose images lie 11.3 Å apart. There, at one mean-value k-point, away from Γ, VASP relaxed 13 defect structures with PBEsol, and then, with r²SCAN, the best at each charge that the defect held. A relaxation stops, often at its first step in the second functional, once it is predicted to gain under 4 meV more in the first or 8 meV in the second, and that gain is counted. One that runs out of steps may have up to 50 meV left. The size correction (after Kumagai and Oba) uses a static permittivity of 8.3 to 9.2 by axis.", "The 4f electrons of Tb are held in the core, so any band edge, level or trapping that they would bring is left out.", "Only the nearest neighbours are listed, so longer bonds may be left out.", "The remaining notes are on the crystal's structure and ground state.", "The measured crystal that matches it was made under high pressure, and may be only metastable at normal pressure.", "A real form can lie above another if it is made at high pressure or temperature. DFT can also misrank two forms, as r²SCAN puts rutile above anatase, and hcp Co above bcc.", "The gap in r²SCAN is typically 20 to 30% too narrow, by our tests."], "caution": "Some of these results are doubtful; see the notes after them.", "values": {"host_band_gap_eV": 6.45, "stable_charges": [1, 0], "transition_levels": [{"charges": "+1/0", "above_valence_band_eV": 4.69, "below_conduction_band_eV": 1.76}]}, "structure": {"cell": {"a": 11.266, "c": 4.487}, "sites": [["Ba", "3e", 0.3343, 0, 0], ["Si", "1a", 0, 0, 0], ["Si", "2d", "1/3", "2/3", 0.9032], ["Si", "3f", 0.8188, 0, 0.5], ["Si", "6g", 0.1477, 0.6649, 0.4125], ["O", "3f", 0.5289, 0, 0.5], ["O", "6g", 0.0713, 0.1491, 0.7657], ["O", "6g", 0.1114, 0.7863, 0.33], ["O", "6g", 0.186, 0.6018, 0.1308], ["O", "6g", 0.2586, 0.7406, 0.6759]], "relaxed_in": "r²SCAN", "starting_structure": "a measured one from the Crystallography Open Database"}, "ground_state": {"method": "r²SCAN", "program": "our DFT code", "energy_above_hull_meV_per_atom": 30, "magnetic_order": "none"}, "notes_on_the_results": {"notes": ["VASP then ran HSE06 on three of the defect's structures and on the perfect cell, with the atoms held. Those are the states that were stable in r²SCAN or might become so, and the hybrid hasn't tested any other charge. The valence-band top is the perfect cell's highest level, moved by r²SCAN's step from its k-point to the true top, and the gap of 6.5 eV is HSE06's by our DFT code.", "As the Fermi level rises through the gap, the defect's charge goes from +1 to 0. (+1/0) lies 4.69 eV above the valence-band top and 1.76 eV below the conduction-band bottom. No negative state was found to be stable in the gap (though the crossing (0/−1) lies only 0.21 eV inside the conduction band).", "Counting from the valence-band top, the study from r²SCAN's energies, in the same gap, has (+1/0) at 4.68 eV.", "At a charge of +1, it has 7 O at 2.27 to 3.29 Å, where Ba had 10 O at 2.74 to 3.14 Å (of which 3 O are now 3.06 to 3.46 Å away), and lies 0.5 Å off the site. At a charge of 0, with one unpaired electron and 89% of the atoms' spin on one Tb, it has 8 O at 2.47 to 3.04 Å, where Ba had 10 O at 2.74 to 3.14 Å (of which 2 O are now 3.37 to 3.40 Å away), and lies 0.3 Å off the site.", "HSE06 often makes so wide a gap too narrow, by a few tenths of an eV or, in the widest, by over 2 eV, so levels may lie further from one edge or both than is given, and one just inside the true gap may be missed.", "The remaining notes are on the crystal's structure and ground state.", "The crystal's relaxation began in space group P3 with 42 atoms in the primitive cell, and ended within 0.03 Å of the higher symmetry of space group P321.", "Another structure of this formula, one from the Materials Project in space group P-6c2, lies 21 meV per atom below the crystal."]}, "run_times": {"this_property": ["Our DFT code, r²SCAN single point (42 atoms, 20 k-points): 67 s on 4 vCPUs (AMD EPYC 7R43).", "Our DFT code, HSE06 single point with band energies (42 atoms, 20 k-points, bands at 1 k-point): 3.0 min on 16 vCPUs (AMD EPYC).", "Our DFT code, r²SCAN single point with band energies (42 atoms, 45 k-points, bands at 4 k-points): 14 s on 16 vCPUs (AMD EPYC).", "Our DFT code, r²SCAN DFPT Γ-point phonons, permittivity and Born charges with their ground state (42 atoms, 20 k-points, further k-points of its own for the field's response): 2.5 min on 16 vCPUs (AMD EPYC).", "pydefect, finite-size charge corrections, 13 runs: 2 to 4 s each on 4 vCPUs (AMD EPYC), summing to 40 s.", "Its runs, timed or not, include those on the perfect crystal, and the semilocal search for the defect's structures."]}}